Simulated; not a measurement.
{"formula": "Sc3PtGa2", "space_group": "P4/mmm", "property": "electric field gradients and quadrupole couplings", "method": {"name": "r²SCAN", "program": "dft", "known_error": "These runs use's own PAW data, which differ from the ground state's."}, "notes": ["The gradients are for atoms at rest. Vzz is the tensor's principal value of largest size. A coupling is the size of eQVzz/h, for the isotope's tabulated quadrupole moment Q (Stone, IAEA, INDC(NDS)-0833, 2021). A site's number counts its element's sites in the structure's order.", "Spin–orbit coupling is left out, which can move the gradients at and beside Pt. In our tests it moved some heavy elements' by next to nothing, and Bi's in Bi₂Se₃ by over half.", "We haven't compared a gradient at Pt with measurement, so the known error doesn't cover it."], "caution": "Some of these results are doubtful; see the notes after them.", "values": {"sites": {"Sc1": {"Vzz_1e21_V_per_m2": 0.12, "asymmetry": 0.0, "isotope": "45Sc", "quadrupole_coupling_size_MHz": 0.618, "highest_NQR_line_MHz": 0.132}, "Sc2": {"Vzz_1e21_V_per_m2": 0.33, "asymmetry": 0.0, "isotope": "45Sc", "quadrupole_coupling_size_MHz": 1.78, "highest_NQR_line_MHz": 0.382}, "Pt": {"Vzz_1e21_V_per_m2": -6.32, "asymmetry": 0.0, "Vzz_axis": "along c"}, "Ga": {"Vzz_1e21_V_per_m2": 0.51, "asymmetry": 0.0, "isotope": "69Ga", "quadrupole_coupling_size_MHz": 2.12, "highest_NQR_line_MHz": 1.06}}}, "structure": {"cell": {"a": 3.342, "c": 9.857}, "sites": [["Sc", "1a", 0, 0, 0], ["Sc", "2g", 0, 0, 0.34], ["Pt", "1d", 0.5, 0.5, 0.5], ["Ga", "2h", 0.5, 0.5, 0.1689]], "relaxed_in": "r²SCAN", "starting_structure": "a calculated one from the Alexandria database"}, "ground_state": {"method": "r²SCAN", "program": "dft", "energy_above_hull_meV_per_atom": 46, "magnetic_order": "none"}, "notes_on_the_results": {"notes": ["By Löwdin's projections in the DFT code, Pt's d orbitals hold 9.00 electrons, and dxy + dx²−y² − (dxz + dyz)/2 − dz² is +0.01, with z along the axis of Vzz. These counts move charge from anions to cations, so they compare only between sites with like neighbours, and to about 0.03 electron. A positive imbalance makes Vzz more positive, but uneven p orbitals, which aren't counted, often outweigh it.", "The gradient at Pt is what is left of large parts that cancel.", "At Sc1, Sc2 and Ga, a coarser mesh of k-points may change the gradient by up to a quarter, or by 0.04 × 10²¹ V/m² where it is small."]}, "run_times": {"this_property": ["r²SCAN single point with electric field gradients (6 atoms, 3,468 k-points): 95 s on 4 vCPUs (Intel Xeon).", "r²SCAN single point with electric field gradients on a coarser k-mesh as a check (6 atoms, 1,800 k-points): 34 s on 4 vCPUs (Intel Xeon).", "r²SCAN single point (6 atoms, 768 k-points): 13 s on 4 vCPUs (AMD EPYC).", "Together these used 9.5 vCPU-minutes."]}}